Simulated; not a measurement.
{"formula": "GeWF6", "space_group": "R-3", "property": "dielectric response", "method": {"name": "r²SCAN+U (U = 3 eV on W) finite displacements for the vibrations and the Born charges, by forces and Berry phases, and HSE06 perturbation theory for the electronic permittivity, at 0 K, in its magnetic order", "program": "dft", "known_error": "In our tests of this method on magnetic insulators in which HSE06 gave a value, most of them with a U, the electronic permittivity was typically 5% from the measured one (12 crystals, whose mean errors reached 10%), and the static one typically 7% (15, many measured at room temperature, whose mean errors reached 21%), but no tested crystal had a moment on a 4d or 5d metal."}, "notes": ["Perturbation theory here doesn't take r²SCAN with spin, so the electronic permittivity is HSE06's, on the same structure.", "The indices and the reflectance, at normal incidence, hold well below the gap and above the vibrations, and the polarisability is by Clausius and Mossotti's relation. A single permittivity is a mean over directions, and the single index and the reflectance follow from the mean electronic permittivity. The principal indices are listed lowest first, and the birefringence is their spread.", "Tensors have x along a and y in the plane of a and b, and a Born tensor is that of the atom at its site's listed position, with a row for each direction of the field.", "The listed frequencies are harmonic, at Γ and transverse, with each degenerate set given once, and a negative one is imaginary. Stability away from Γ wasn't calculated.", "The values leave out spin–orbit coupling.", "The remaining notes are on the crystal's structure and ground state.", "The gap in r²SCAN+U may be too narrow, but a U on Mo or W can also open a gap in a crystal that is really a metal.", "The magnetic orders were compared without spin–orbit coupling, which is strong on W, and can change which is lowest.", "r²SCAN+U can choose the wrong magnetic order, or give one to a crystal that really has none."], "caution": "Some of these results are doubtful; see the notes after them.", "values": {"static_permittivity": 33.8, "electronic_permittivity": 2.78, "ionic_permittivity": 31.1, "refractive_index": 1.67, "principal_refractive_indices": [1.648, 1.648, 1.704], "birefringence": 0.057, "reflectance_below_the_gap": 0.063, "electronic_polarisability_Å3_per_formula_unit": 10.7, "static_permittivity_tensor": [[26.5, 0, 0], [0, 26.5, 0], [0, 0, 48.6]], "electronic_permittivity_tensor": [[2.71, 0, 0], [0, 2.71, 0], [0, 0, 2.9]], "born_charges_e": [{"site": "Ge", "mean": 3.56, "tensor": [[3.33, -0.43, 0], [0.43, 3.33, 0], [0, 0, 4.01]]}, {"site": "W", "mean": 4.73, "tensor": [[4.45, 0.76, 0], [-0.76, 4.45, 0], [0, 0, 5.3]]}, {"site": "F", "mean": -1.38, "tensor": [[-1.57, -0.72, 1.11], [-0.61, -1.02, 0.69], [1.02, 0.68, -1.55]]}], "infrared_active_frequencies_cm-1": [79, 86, 116, 164, 198, 201, 417, 446], "permittivity_that_each_adds": [10.2, 14.4, 3.45, 0.15, 0.12, 1.08, 1.05, 0.52], "other_optical_frequencies_cm-1": [-21, 99, 181, 231, 333, 607], "highest_polar_longitudinal_frequency_cm-1": 601}, "structure": {"cell": {"a": 5.228, "c": 15.26}, "sites": [["Ge", "3a", 0, 0, 0], ["W", "3b", 0, 0, 0.5], ["F", "18f", 0.0262, 0.37, 0.2451]], "relaxed_in": "r²SCAN+U (U = 3 eV on W)", "starting_structure": "a calculated one from the Alexandria database"}, "ground_state": {"method": "r²SCAN+U", "program": "dft", "energy_above_hull_meV_per_atom": 64, "magnetic_order": "antiferromagnetic", "kind_of_order_is_decided_in_this_method": false}, "notes_on_the_results": {"notes": ["Of the 31.1 that the ions add to the mean permittivity, 14.4 comes from the vibration at 86 cm⁻¹ (kinetic energy 66% Ge and 32% F), 10.2 from that at 79 cm⁻¹ (47% Ge, 43% F and 10% W) and 3.45 from that at 116 cm⁻¹ (68% F and 29% Ge).", "The lowest optical vibration's kinetic energy is 100% F, and the highest one's 100% F.", "The lowest frequency is too near zero to tell whether the crystal would distort, since for such a vibration a real one under 29 cm⁻¹ can't be told from an imaginary one.", "The structure's symmetry forbids piezoelectricity.", "For comparison, the crystal was relaxed again and calculated wholly in PBEsol, with a U of 6.2 eV on W. Its volume there is 5.0% larger. Its gap on the k-mesh is then 3.02 eV. That gives a mean electronic permittivity of 2.83 and a static one of 17.1, with the lowest vibration at 82 cm⁻¹. That relaxation, and any run in PBEsol with phonons or Berry phases, count in this record's times, but not in its values.", "The remaining notes are on the crystal's structure and ground state.", "The magnetic order is undecided, since the lowest states are too close to rank with confidence.", "The gap depends on the order: in r²SCAN+U and on the same k-points, another state, with a net moment of 2.0 μB per formula unit, has a gap that is 0.28 eV narrower."]}, "run_times": {"this_property": ["r²SCAN+U finite-difference Γ-point phonons with their ground state (16 atoms, 64 k-points, spin-polarised): 7.6 min on 16 vCPUs (Intel Xeon).", "r²SCAN+U single point with Berry-phase polarisation, 9 runs (16 atoms, 6×6×6 k-mesh, spin-polarised): 19 to 94 s each on 16 vCPUs, summing to 9.4 min.", "HSE06 single point (16 atoms, 25 k-points, spin-polarised): 84 s on 16 vCPUs (Intel Xeon).", "HSE06 DFPT permittivity and Born charges with their ground state (16 atoms, 25 k-points, spin-polarised): 17 min on 32 vCPUs (Intel Xeon).", "PBEsol+U single point, 4 runs (16 atoms, spin-polarised): from 5 s (25 k-points, light settings) to 8 s (49 k-points) on 4 vCPUs (AMD EPYC), summing to 24 s.", "PBEsol+U search for the lowest filling of the orbitals, 2 runs (16 atoms, 16 k-points, spin-polarised, light settings): 4 to 31 s each on 4 vCPUs (AMD EPYC).", "PBEsol+U relaxation, 2 runs (16 atoms, spin-polarised): 10 s (196 k-points, 2 steps) and 12 s (49 k-points, 9 steps) on 16 vCPUs (AMD EPYC).", "PBEsol+U single point with band energies, 2 runs (16 atoms, 196 k-points, spin-polarised): 9 s (bands at 14 k-points) and 11 s (bands at 48 k-points) on 16 vCPUs (AMD EPYC).", "PBEsol+U DFPT Γ-point phonons, permittivity and Born charges with their ground state (16 atoms, 49 k-points, 480-point k-mesh for the field's response in a reduced basis, spin-polarised): 7.5 min on 32 vCPUs (Intel Xeon).", "Together these used 18 vCPU-hours."]}}